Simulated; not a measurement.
{"formula": "Sr3P2O2S6", "space_group": "P-3m1", "property": "band gap under pressure", "method": {"name": "r²SCAN, from cells of slightly less and more volume with the shape and atoms relaxed, at 0 K", "program": "dft", "known_error": "In our tests of r²SCAN on nine mostly stiff crystals without moments, the gap's dE/d ln V was on average 1.0 eV from the measured one and its dE/dP 7 meV per GPa, though a soft crystal's error per GPa can be many times that."}, "notes": ["The remaining notes are on the crystal's structure and ground state.", "The gap in r²SCAN is typically 20 to 30% too narrow, by our tests."], "values": {"gap_slope_with_pressure_meV_per_GPa": -69.6, "gap_slope_with_log_volume_eV": 2.62, "least_direct_gap_slope_with_log_volume_eV": 2.62, "hydrostatic_bulk_modulus_GPa": 37.7}, "structure": {"cell": {"a": 6.761, "c": 7.428}, "sites": [["Sr", "1a", 0, 0, 0], ["Sr", "2d", "1/3", "2/3", 0.3471], ["P", "2d", "1/3", "2/3", 0.8215], ["O", "2d", "1/3", "2/3", 0.0251], ["S", "6i", 0.1741, 0.8259, 0.7077]], "relaxed_in": "r²SCAN", "starting_structure": "a calculated one, made by putting other elements into a structure from the Materials Project or the Crystallography Open Database and relaxing it with the learned potential PET-OMat"}, "ground_state": {"method": "r²SCAN", "program": "dft", "energy_above_hull_meV_per_atom": 53, "band_gap_eV": 2.17, "magnetic_order": "none"}, "notes_on_the_results": {"notes": ["With 2% less and more volume (steps of 0.02 in ln V), and the shape and atoms relaxed, the pressure changes by +0.79 and −0.72 GPa, which is a bulk modulus of 37.7 GPa. Each 1% of volume changes a by 0.43% and c by 0.14%.", "The r²SCAN gap changes by −53 meV when squeezed and by +51 meV when stretched, so dE/d ln V is 2.62 eV and dE/dP is −69.6 meV per GPa.", "The gap stays direct, so the least direct gap has nearly the same slope."]}, "run_times": {"this_property": ["r²SCAN relaxation in a fixed cell, 5 runs (13 atoms, 144 k-points): from 6 s (1 step) to 13 s (6 steps) on 16 vCPUs (AMD EPYC), summing to 50 s.", "r²SCAN single point with band energies, 3 runs (13 atoms, 36 k-points, bands at 35 k-points): 10 to 13 s each on 4 vCPUs (AMD EPYC), summing to 35 s.", "Together these used 16 vCPU-minutes."]}}